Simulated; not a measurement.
{"formula": "NaMgRhH6", "space_group": "F-43m", "property": "refractive index and optical absorption", "method": {"name": "r²SCAN by independent particles, moved to HSE06's gap, without excitons, local fields, phonons or spin–orbit coupling", "program": "dft", "known_error": "In our tests on 54 crystals with direct gaps over 1.2 eV, it missed the refractive index measured below the gap by 3% on average, while Abbe numbers were about a quarter too high, and absorption near the edge was often only half the measured."}, "notes": ["If this gap lies between the filled and the empty d levels of Rh, excitations within that shell can absorb light far below it.", "The onsets share the error of HSE06's gap. In our tests on 13 compounds of Ru, Rh or Os without moments, to which it gave under 2.3 eV, HSE06's gap was always wider than the measured one, by 0.35 eV on average.", "The remaining notes are on the crystal's structure and ground state.", "The gap in r²SCAN is typically 20 to 30% too narrow, by our tests."], "values": {"refractive_index_at_long_wavelengths": 2.03, "electronic_permittivity": 4.14, "refractive_index_at_589_nm": 2.09, "abbe_number": 28, "onset_of_direct_absorption_at_1_per_μm_eV": 5.18, "onset_above_band_gap_eV": 1.19, "onset_of_direct_absorption_at_10_per_μm_eV": 5.69, "direct_absorption_at_589_nm_per_μm": 0, "efficiency_of_an_ideal_solar_cell_0.5_μm_thick_by_direct_absorption_percent": 0.0}, "structure": {"cell": {"a": 6.796}, "sites": [["Na", "4a", 0, 0, 0], ["Mg", "4b", 0.5, 0.5, 0.5], ["Rh", "4c", 0.25, 0.25, 0.25], ["H", "24g", 0.0086, 0.25, 0.25]], "relaxed_in": "r²SCAN", "starting_structure": "a calculated one, made by putting other elements into a structure from the Materials Project or the Crystallography Open Database and relaxing it with the learned potential PET-OMat"}, "ground_state": {"method": "r²SCAN", "program": "dft", "energy_above_hull_meV_per_atom": 0, "magnetic_order": "none"}, "notes_on_the_results": {"notes": ["Every transition is moved up by 1.16 eV, which makes the least direct gap 5.02 eV, as in HSE06. The band gap in HSE06 is 3.99 eV, and without phonons nothing is absorbed between the two.", "The transition across r²SCAN's least direct gap, at X, is weak: its Kane energy 2|p|²/m is 0.17 eV, as a mean over polarisations. That is summed over the 2 transitions within about 0.03 eV of the lowest. The first transition at that point whose mean Kane energy is 1 eV or more lies 0.99 eV higher.", "Up to 12 eV, the mean ε₂, smoothed by 0.1 eV, has peaks of 11 at 6.3 eV, 6.1 at 8.8 eV and 5.0 at 10.5 eV."]}, "run_times": {"this_property": ["HSE06 single point with band energies (9 atoms, 4×4×4 k-mesh, bands at 1 k-point): 7 s on 16 vCPUs (Intel Xeon 6975P-C).", "r²SCAN single point with independent-particle optics (9 atoms, 6×6×6 k-mesh, 47 bands, k·p interpolation between the k-points): 11 s on 4 vCPUs (AMD EPYC).", "r²SCAN single point with independent-particle optics (9 atoms, 6×6×6 k-mesh, 1 k-point for the optics, 19 empty bands): 4 s on 4 vCPUs (AMD EPYC).", "Together these used 2.9 vCPU-minutes."]}}